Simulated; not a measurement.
{"step": "SiH3CH3* → SiH2CH3* + H*", "covered_by": "Rh*, 32 in the cell, or 20.2 a nm²", "face": "MnP-type RhSi(011)", "about": "Part of a network of reactions for the thermal atomic layer deposition of RhSi on itself. The slab was cut from the crystal at rev-vdW-DF2's lattice (a = 5.570, b = 3.107, c = 6.393 Å), and is 7.0 Å thick, with its lowest 50% of atoms held and Si outermost. In rev-vdW-DF2 it had the lowest surface energy of 38 endings of 9 low-index faces that aren't polar, each in its smallest cell, at chemical potentials midway between those of the film's equilibria with its two neighbouring solids. In rev-vdW-DF2's tests of this slab with Cl, CO and an adatom, a finer k-mesh than the energies' moved an energy of adsorption by up to 0.02 eV (1.2%), and more held layers by 0.05 eV (3.8%), where the percentages are of those energies' mean size. The film is taken to be this form of the crystal, though it may grow in another, or be amorphous.", "method": "Plane-wave PAW DFT in our DFT code. rev-vdW-DF2 made the structures and vibrations, from starts that learned potentials proposed, and r²SCAN+rVV10, optB88-vdW and RPBE are single points on those structures. optB88-vdW is close kin to rev-vdW-DF2, so their agreement shows little. RPBE has no dispersion, so it binds large fragments too weakly, to the slab and to each other. A star marks what is adsorbed. Energies are electronic, with no zero-point energy unless they say so. PET-MAD ran with D3 dispersion. The slab is Rh48Si48, with its lowest 48 atoms held, in a cell of 1.58 nm² by 27.5 Å, with a dipole correction. Its k-mesh is 2×2 shifted for structures and 2×2 shifted for energies, which are extrapolated from a Gaussian smearing of 0.2 eV. Each energy had a search for lower electronic states. rev-vdW-DF2's also tested for a magnet, and the other methods have spin only where it found one. In a bond or a structure the slab's atoms are marked (s) and the layer's (l), and z is from the slab's highest atom under the layer alone. Atoms count as bonded within 1.22 times the sum of their covalent radii plus 0.1 Å, and hollows of different stacking aren't told apart. Wavenumbers are with the slab held still, so by the reduced mass the stretch of a bond to one of its atoms is too low, by up to about half where that atom is much the lighter. The layer is held still too, so the stretch of a heavy atom's bond to one of its light atoms can be several times too low. The layer serves as the surface. Its atoms stay near their places in the lowest arrangement found in which all touch the slab, and none of the slab's moves by over about 1.8 Å. Each energy is taken against that layer alone. Whatever the equation names is added to the whole layer. Whether such a layer would form, or last at a process's temperature, isn't tested here. Each reactant and product is at its lowest found, in a cell of its own with the whole layer.", "the_layer_alone_in_rev-vdW-DF2": {"copies_by_their_bonds": {"Rh to 4 Rh and 2 Si": 8, "Rh to 1 Rh and 2 Si": 8, "Rh to 1 Si": 8, "Rh to 1 Rh and 1 Si": 8}, "contacts_of_bonding_length_between_copies": {"Rh–Rh": 96}, "it_rebuilds_the_face": "It moves atoms of the slab by up to about 0.8 Å."}, "search": "The learned potential PET-MAD began 18 scans and 40 guesses with the bonds half made, and refined the lowest. DFT tried 1 of its lowest paths, and a lower one may exist. Moves between sites are taken to be faster than the step.", "known_errors": ["Against 15 barriers of small molecules on Ru, Rh, Ir and NiAl, derived from measurements (three are those of functionals that match molecular beams, one of them RPBE), the mean absolute error was 0.41 eV (46% of the mean size) in rev-vdW-DF2, 0.50 (55%) in r²SCAN+rVV10, 0.35 (39%) in optB88-vdW and 0.16 (18%) in RPBE. On average rev-vdW-DF2 put the 7 from the gas 0.56 eV (77%) too low, the 5 splittings on the surface 0.29 eV (31%) too low and the 3 recombinations 0.28 eV (22%) too high. In rev-vdW-DF2, 29 differences between them of over 0.2 eV (0.87 on average) were 58% off, and 86% had the right sign. So rev-vdW-DF2 missed our pass mark (0.2 eV and 25%, with differences under 50% off and 85% right in sign). RPBE met it. Trends between faces are barely tested. No measured case had a halogen, a precursor or a large ligand, or was on Mo or a silicide.", "That check is of clean faces. Among spectators only two values were checked, water's binding among O on Ru and CO's barrier to burning among O on Rh (with 0.44 of a layer, against the measured 0.5), and the mean absolute error was 0.18 eV (20% of the mean size) in rev-vdW-DF2, 0.33 (37%) in r²SCAN+rVV10, 0.18 (21%) in optB88-vdW and 0.27 (30%) in RPBE. These are too few for a pass.", "A lower arrangement may exist. A fragment that is no step's reactant has seldom had such a start.", "Of 161 random states and tops on covered faces, a search twice as long from another seed found one lower by over 0.1 eV for 29 (18%), by 1.12 eV at most, and only a higher one for 25. It found one for 1 of the 2 that had none.", "In 14 random cases with no spin in the narrower cells, VASP's r²SCAN+rVV10 gave the saddles' heights over their two ends within 0.008 eV of this program's on average (1.0% of their mean size), and 0.04 eV at worst."], "outcome": "The top is a saddle that was converged on DFT's forces, with a negative curvature along its mode. DFT relaxations from its two sides gave the structures before and after it. Those could stop at 0.05 eV/Å, so either may be a shelf and no true minimum. The saddle's mode hardly changes the reacting Si–H distance, so it's mainly another motion, such as a turn, a slide or an approach to the slab.", "top_above_the_reactants_eV": {"covered": {"rev-vdW-DF2": 0.01, "r²SCAN+rVV10": 0.02, "optB88-vdW": 0.02, "RPBE": 0.07, "range": "0.06 eV, of values near zero (0.01 eV without RPBE)"}, "clean": {"rev-vdW-DF2": 0.05, "r²SCAN+rVV10": 0.08, "optB88-vdW": 0.02, "RPBE": 0.03}}, "top_above_the_free_molecule_eV": {"covered": {"rev-vdW-DF2": -1.2, "r²SCAN+rVV10": -1.47, "optB88-vdW": -1.1, "RPBE": -0.44, "range": "1.03 eV, 98% of their mean size (0.37 eV without RPBE)", "signs": "agree"}, "clean": {"rev-vdW-DF2": -0.44, "r²SCAN+rVV10": -0.51, "optB88-vdW": -0.44, "RPBE": 0.2}}, "top_above_the_products_eV": {"covered": {"rev-vdW-DF2": 2.1, "r²SCAN+rVV10": 2.34, "optB88-vdW": 1.98, "RPBE": 2.02, "range": "0.36 eV, 17% of their mean size (0.36 eV without RPBE)"}, "clean": {"rev-vdW-DF2": 1.11, "r²SCAN+rVV10": 1.26, "optB88-vdW": 1.04, "RPBE": 0.98}}, "reaction_energy_eV": {"covered": {"rev-vdW-DF2": -2.09, "r²SCAN+rVV10": -2.32, "optB88-vdW": -1.96, "RPBE": -1.96, "range": "0.36 eV, 17% of their mean size (0.36 eV without RPBE)", "signs": "agree"}, "clean": {"rev-vdW-DF2": -1.06, "r²SCAN+rVV10": -1.18, "optB88-vdW": -1.02, "RPBE": -0.95}}, "rise_of_the_top_from_the_clean_face_eV": {"rev-vdW-DF2": -0.76, "r²SCAN+rVV10": -0.96, "optB88-vdW": -0.66, "RPBE": -0.63, "range": "0.33 eV, 44% of their mean size (0.30 eV without RPBE)", "signs": "agree"}, "rates": {"about": "By transition-state theory, at kT/h over the highest in free energy of the top and the two sides, with no tunnelling, diffusion or count of equivalent paths. Where two fragments meet, a constant is per site, and is to be multiplied by both coverages. The adsorbate's atoms vibrate harmonically on a rigid slab, with imaginary modes and those under 50 cm⁻¹ raised to that, which understates the entropy of what is loosely bound. They leave out the layer's own vibrations and the entropy of its arrangements.", "°C": [200, 300, 400], "forward": {"rev-vdW-DF2_zero_point_change_to_the_top_eV": -0.03, "rev-vdW-DF2_prefactor_over_the_top_at_300_°C_per_s": "2.0e+12", "log10_rate_constant_per_s": {"rev-vdW-DF2": [12.5, 12.5, 12.5], "r²SCAN+rVV10": [12.5, 12.4, 12.4], "optB88-vdW": [12.4, 12.4, 12.4], "RPBE": [11.9, 12.0, 12.1], "range": [0.6, 0.5, 0.4], "range_without_RPBE": [0.1, 0.1, 0.1]}}, "backward": {"rev-vdW-DF2_zero_point_change_to_the_top_eV": 0.02, "rev-vdW-DF2_prefactor_over_the_top_at_300_°C_per_s": "1.3e+13", "log10_rate_constant_per_s": {"rev-vdW-DF2": [-9.6, -5.6, -2.8], "r²SCAN+rVV10": [-12.0, -7.6, -4.5], "optB88-vdW": [-8.3, -4.5, -1.9], "RPBE": [-8.7, -4.9, -2.2], "range": [3.7, 3.1, 2.6], "range_without_RPBE": [3.7, 3.1, 2.6]}}, "from_the_gas": {"about": "Of an ideal gas that is trapped at every collision, and then either leaves or takes this step, on 15 sites a nm².", "collisions_per_site_and_s_at_10_Pa": [12000.0, 11000.0, 10000.0], "log10_chance_per_collision": {"rev-vdW-DF2": [0.0, 0.0, 0.0], "r²SCAN+rVV10": [0.0, 0.0, 0.0], "optB88-vdW": [0.0, 0.0, 0.0], "RPBE": [0.0, 0.0, -0.1], "range": [0.0, 0.0, 0.1], "range_without_RPBE": [0.0, 0.0, 0.0]}}}, "in_rev-vdW-DF2": {"apart": {"SiH3CH3*": "Si to 1 Rh; H to 1 Rh (×2)", "SiH2CH3*": "Si to 3 Rh; H to 1 Rh (×2)", "H*": "H to 3 Rh"}, "along_the_path": {"before": {"eV_against_the_top_on_the_structures_mesh": -0.01, "parting_Si5–H7_Å": 1.68, "bonded": "Si to 1 Rh; H to 1 Rh (×2)"}, "top": {"eV_against_the_top_on_the_structures_mesh": 0.0, "parting_Si5–H7_Å": 1.74, "bonded": "Si to 1 Rh; H to 1 Rh (×2)"}, "after": {"eV_against_the_top_on_the_structures_mesh": -1.36, "parting_Si5–H7_Å": 2.92, "bonded": "Si to 3 Rh; H to 1 Rh; H to 3 Rh"}}, "at_the_top": {"bonds_to_the_slab_Å": {"Si5–Rh(l)": [2.23], "H6–Rh(l)": [1.74], "H7–Rh(l)": [1.78]}, "own_bonds_Å": {"C1–H2": 1.1, "C1–H3": 1.1, "C1–H4": 1.1, "C1–Si5": 1.86, "Si5–H6": 1.71, "Si5–H7": 1.74, "Si5–H8": 1.49}, "bader_charge_e": 0.39, "bader_charges_e": {"C1": -0.76, "H2": 0.04, "H3": 0.03, "H4": 0.03, "Si5": 2.41, "H6": -0.4, "H7": -0.33, "H8": -0.64}, "work_function_eV": {"the_layer_alone": 5.11, "with_it": 4.63}, "wavenumbers_cm-1": "37 40 74 110 148 267 294 370 546 660 691 710 819 871 903 1184 1231 1386 1395 1540 2150 2928 3007 3022", "structure_Å": "C1 0.00 0.00 5.28; H2 -0.16 -0.84 4.59; H3 -0.97 0.47 5.50; H4 0.42 -0.38 6.22; Si5 1.14 1.27 4.53; H6 2.68 0.63 4.16; H7 0.62 1.87 2.99; H8 1.32 2.42 5.47; Rh(l) 2.21 1.19 2.58"}}, "notes": ["Past the top further bonds part, to give SiHCH3* + 2 H*, so the path doesn't end at the equation's products.", "The two faces' tops are bound in unlike ways, so their difference includes a change of path."], "doubts": ["Some of these results are doubtful; see the notes after them."], "notes_on_the_results": {"doubts": ["On PET-MAD 39 of 40 starts of SiH3CH3* broke up, so it may split as it lands. Its state is only the lowest that stayed whole.", "On a rigid slab the saddle has no imaginary mode, so its lowest one is left out of the rates."]}, "run_times": ["a search for a fragment's layers with the learned potential PET-MAD (132 atoms): 3,037 s on 16 vCPUs (AMD EPYC).", "anneals by molecular dynamics, and relaxations with a learned potential, and not DFT (128 atoms): 124 s on one shared H100.", "relaxations with a learned potential, and not DFT (128 atoms): 2 s on one shared H100.", "rev-vdW-DF2 relaxation of a slab in our DFT code, 5 runs (128 atoms): 157 to 654 s each on 16 vCPUs (AMD EPYC, Intel Xeon).", "rev-vdW-DF2 single point on a slab in our DFT code, with a search for lower electronic states, 4 runs (128 to 136 atoms): 83 to 653 s each on 16 vCPUs (AMD EPYC, Intel Xeon).", "a search for a fragment's poses with the learned potential PET-MAD (136 atoms): 640 s on 16 vCPUs (AMD EPYC).", "a search for a step's saddles with the learned potential PET-MAD (136 atoms): 1,765 s on 16 vCPUs (AMD EPYC).", "rev-vdW-DF2 search for a saddle and its ends in our DFT code, with the learned potential PET-MAD choosing the steps (136 atoms): 2,597 s on 16 vCPUs (Intel Xeon).", "r²SCAN+rVV10 single point on a slab in our DFT code, with a search for lower electronic states, 2 runs (128 to 136 atoms): 228 to 236 s each on 16 vCPUs (AMD EPYC).", "optB88-vdW single point on a slab in our DFT code, with a search for lower electronic states, 2 runs (128 to 136 atoms): 60 to 100 s each on 16 vCPUs (AMD EPYC).", "RPBE single point on a slab in our DFT code, with a search for lower electronic states, 2 runs (128 to 136 atoms): 65 to 77 s each on 16 vCPUs (AMD EPYC, Intel Xeon).", "rev-vdW-DF2 force constants of an adsorbate by finite differences in our DFT code, 2 runs (136 atoms): 1,535 to 1,785 s each on 16 vCPUs (Intel Xeon)."]}